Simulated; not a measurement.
{"formula": "NaAsS2", "space_group": "P2_1/c", "property": "relaxed structure and formation energy", "method": {"name": "r²SCAN", "program": "dft", "known_error": "On compounds other than oxides and halides in our tests, it missed measured formation enthalpies by 0.06 eV per atom and volumes by 1.6% on average. Its competing phases and elements may have used any of our builds. Put on one zero, their energies agreed within 0.13 meV per atom in nine of ten, but about one magnetic run in fifty ended in another state."}, "notes": ["The hull is built from a list of measured and predicted phases of these elements, in the same method. Most of those were relaxed by a learned potential and then loosely by DFT, which in a few left the potential's cell as it was.", "A label such as S1 counts that element's sites, in the structure's order.", "The gap in r²SCAN is typically 20 to 30% too narrow, by our tests."], "structure": {"cell": {"a": 5.855, "b": 11.526, "c": 5.608, "beta": 90.65}, "sites": [["Na", "4e", -0.0013, 0.1248, 0.2631], ["As", "4e", 0.4423, 0.1444, 0.7499], ["S", "4e", 0.0725, 0.1258, 0.7644], ["S", "4e", 0.4942, 0.6606, 0.1605]], "relaxed_in": "r²SCAN", "before_relaxation": {"source": "a measured one from the Crystallography Open Database", "space_group": "P2_1/c", "cell": {"a": 5.859, "b": 11.291, "c": 5.569, "beta": 92.95}, "sites": [["Na", "4e", 0.0095, 0.1246, 0.2687], ["As", "4e", 0.4606, 0.1416, 0.7779], ["S", "4e", 0.0922, 0.1242, 0.7753], ["S", "4e", 0.4768, 0.6607, 0.1303]]}}, "values": {"formation_energy_eV_per_atom": -0.716, "energy_above_hull_meV_per_atom": 0, "cohesive_energy_eV_per_atom": 3.18, "band_gap_eV": 1.55, "gap_is_direct": true, "least_direct_gap_eV": 1.55, "density_g_per_cm3": 2.84, "volume_Å3_per_atom": 23.65, "magnetic_order": "none", "dimensions_of_bonding": 3, "is_polar": false, "nearest_neighbours_Å": {"As–S": 2.18, "Na–S": 2.83}, "neighbours": {"Na": "6 S at 2.83 to 3.02 Å [NaS₆ octahedron, angles 74 to 108°]", "As": "3 S (1 at 2.18, 1 at 2.33 and 1 at 2.34 Å) [AsS₃ trigonal pyramid]", "S1": "1 As at 2.18 Å and 4 Na at 2.83 to 2.92 Å", "S2": "2 As at 2.33 and 2.34 Å (105° apart) and 2 Na at 2.95 and 3.02 Å"}, "shortest_distances_of_other_pairs_Å": {"Na–Na": 3.92}, "lowest_mixture_of_other_formulas": [{"formula": "Na2AsS3", "space_group": "C2/m", "share_of_atoms": 0.75, "formation_energy_eV_per_atom": -0.845, "structure_is_by_analogy": true}, {"formula": "As4S4", "space_group": "P2_1/c", "share_of_atoms": 0.25, "formation_energy_eV_per_atom": -0.169, "structure_is_from": "the Materials Project"}], "energy_above_that_mixture_meV_per_atom": -40}, "measured": ["Measured at an unlisted temperature: a = 5.859 Å, b = 11.291 Å, c = 5.569 Å and β = 92.95° (Palazzi and Jaulmes, Acta Crystallographica B 33, 908, 1977; COD 2107325). The relaxed volume is 2.9% larger. In the measured cell, the relaxed fractional coordinates put every atom within 0.20 Å of its measured place.", "Measured: band gap 2.23 eV.", "Measured: density 2.86 g/cm³ (monoclinic, directly measured density).", "Measured: volume 23.00 Å³/atom (diffraction).", "Measured: volume 23.13 Å³/atom (diffraction)."], "notes_on_the_results": {"notes": ["DFT reaches this structure both by itself and after a learned potential has taken the relaxation's first steps. No distortion of lower symmetry was looked for, except any that an order of spins or orbitals brings, so the crystal may be unstable against one.", "Through its 6 S, Na shares edges with 4 Na and 2 As, and corners with 6 Na (Na–S–Na 157 to 163°) and 4 As. Through its 3 S, As shares edges with 2 Na, and corners with 4 Na and 2 As (As–S–As 105°).", "The formation energy is relative to bcc Na, black As (not its usual form) and orthorhombic S₈.", "Another structure of this formula, one built by analogy with a form of LiAsS₂, in space group Cc, lies 1 meV per atom below the crystal, which counts as a tie, and has nearly the same volume.", "The relaxed crystal is itself among the listed phases, one from the Materials Project, and the Materials Project or the COD lists a sample in its space group.", "No moments survive from a start with parallel spins.", "The band gap is direct, at the zone-boundary point k = (0.5, 0, 0). Here k is in the reciprocal axes of the conventional cell."]}, "run_times": {"relaxation_and_ground_state": ["r²SCAN single point, 2 runs (16 atoms, 24 k-points, spin-polarised): 26 to 28 s each on 4 vCPUs (Intel Xeon).", "r²SCAN single point (16 atoms, 100 k-points): 10 s on 16 vCPUs (Intel Xeon).", "r²SCAN relaxation (16 atoms, 24 k-points, 8 steps): 12 s on 16 vCPUs (Intel Xeon).", "r²SCAN relaxation (16 atoms, 16 k-points, 6 steps): 23 s on 4 vCPUs (Intel Xeon).", "r²SCAN single point with band energies (16 atoms, 24 k-points, bands at 77 k-points): 18 s on 16 vCPUs (Intel Xeon).", "r²SCAN single point with band energies (16 atoms, 24 k-points, bands at 5 k-points): 13 s on 4 vCPUs (Intel Xeon).", "Together these used 17 vCPU-minutes."]}}